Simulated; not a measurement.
{"step": "Ti(cyclo[CCHCHCHCHCH])(C6H6)* → Ti(C6H6)* + cyclo[CCHCHCHCHCH]*", "abbreviations": {"C6H6": "benzene, C6H6"}, "face": "C49-TiSi₂(021)", "about": "Part of a network of reactions for the thermal atomic layer deposition of TiSi2 on itself. The slab was cut from the crystal at rev-vdW-DF2's lattice (a = 3.537, b = 13.585, c = 3.572 Å), and is 8.6 Å thick, with its lowest 56% of atoms held and Si outermost. In rev-vdW-DF2 it had the lowest surface energy, by only 0.1%, of 34 endings of 9 low-index faces that aren't polar, each in its smallest cell, at chemical potentials midway between those of the film's equilibria with its two neighbouring solids. In rev-vdW-DF2's tests of this slab with Cl, CO and an adatom, a finer k-mesh than the energies' moved an energy of adsorption by up to 0.010 eV (0.7%), a wider cell (where the site was the same) by 0.01 eV (0.8%), and more held layers by 0.04 eV (3.3%), where the percentages are of those energies' mean size. By rev-vdW-DF2's static energies this ending would take up more Si even at the film's Si-poor limit, so a lone fragment here binds to a face that would probably be partly covered. The solid TiSi2 of a cycle's reactions is the usual form, against which this one's static energy is -0.015 eV an atom in rev-vdW-DF2. The film is taken to be this form of the crystal, though it may grow in another, or be amorphous.", "method": "Plane-wave PAW DFT in our DFT code. rev-vdW-DF2 made the structures and vibrations, from starts that learned potentials proposed, and r²SCAN+rVV10, optB88-vdW and RPBE are single points on those structures. optB88-vdW is close kin to rev-vdW-DF2, so their agreement shows little, and RPBE has no dispersion, so it binds large fragments too weakly. A star marks what is adsorbed. Each fragment is alone in its cell on a clean face, where a film that grows is crowded and rough. Energies are electronic, with no zero-point energy unless they say so. The slab is Ti42Si84, with its lowest 70 atoms held, in a cell of 1.90 nm² by 27.5 Å, with a dipole correction. Its k-mesh is 2×2 shifted for structures and 2×2 shifted for energies, which are extrapolated from a Gaussian smearing of 0.2 eV. Each energy had a search for lower electronic states. rev-vdW-DF2's also tested for a magnet, and the other methods have spin only where it found one. Wavenumbers are with the slab held still, so by the reduced mass the stretch of a bond to one of its atoms is too low, by up to about half where that atom is much the lighter. Reactants and products are each at their lowest found, and apart, from runs that aren't among those timed here. Atoms count as bonded within 1.22 times the sum of their covalent radii plus 0.1 Å, and hollows of different stacking aren't told apart.", "search": "The learned potential PET-MAD began 32 scans, and refined the lowest, which it also tried at 24 other places. Another learned potential climbed from 32 copies of the lowest tops. DFT tried 4 of the lowest paths, and a lower one may exist. Moves between sites and conformers are taken to be faster than the step. One calculator jumped between all these structures, which is the likely cause of any warning on its trajectory's energy.", "known_errors": ["Against 15 barriers of small molecules on Ru, Rh, Ir and NiAl, derived from measurements (three are those of functionals that match molecular beams, one of them RPBE), the mean absolute error was 0.41 eV (46% of the mean size) in rev-vdW-DF2, 0.50 (55%) in r²SCAN+rVV10, 0.35 (39%) in optB88-vdW and 0.16 (18%) in RPBE. On average rev-vdW-DF2 put the 7 from the gas 0.56 eV (77%) too low, the 5 splittings on the surface 0.29 eV (31%) too low and the 3 recombinations 0.28 eV (22%) too high. In rev-vdW-DF2, 29 differences between them of over 0.2 eV (0.87 on average) were 58% off, and 86% had the right sign. So rev-vdW-DF2 missed our pass mark (0.2 eV and 25%, with differences under 50% off and 85% right in sign). RPBE met it. Trends between faces are barely tested. No measured case had a halogen, a precursor or a large ligand, or was on Mo or a silicide.", "In all 26 whole reactions that were checked against tabulated enthalpies (of metal halides, carbonyls and RuO₄), all four methods put the way from the gaseous precursor to the film too far uphill, by a mean 1.6 to 1.9 eV a molecule (47% to 57% of the mean size). Their spread doesn't show this error, and how it's shared among the steps is unknown.", "A random 162 steps were searched again on PET-MAD alone, about three times as hard and from another seed. In rev-vdW-DF2 its top was over 0.1 eV lower (about 14% of a typical barrier) in 24, and that much higher in 11. Only 10 of the lower ones were converged saddles that lead to the products, and those were at most 0.5 eV lower.", "As a test of the program alone, VASP made r²SCAN+rVV10 single points on the same structures for 1099 steps of smaller fragments without spin. Its barriers differed from our DFT code's by a mean 0.004 eV (0.6% of their mean size), and by at most 0.03."], "outcome": "The top is a saddle that was converged on DFT's forces, with a negative curvature along its mode. DFT relaxations from its two sides gave the structures before and after it. Those could stop at 0.05 eV/Å, so either may be a shelf and no true minimum.", "top_above_the_reactants_eV": {"r²SCAN+rVV10": 0.5, "optB88-vdW": 0.45, "RPBE": 0.27}, "reaction_energy_eV": {"rev-vdW-DF2": -1.1, "r²SCAN+rVV10": -1.19, "optB88-vdW": -1.05, "RPBE": -1.27, "range": "0.22 eV, 19% of their mean size (0.14 eV without RPBE)", "signs": "agree"}, "rates": {"about": "By transition-state theory, at kT/h over the highest in free energy of the top and the two sides, with no tunnelling, diffusion or count of equivalent paths. Where two fragments meet, a constant is per site, and is to be multiplied by both coverages. The adsorbate's atoms vibrate harmonically on a rigid slab, with imaginary modes and those under 50 cm⁻¹ raised to that, which understates the entropy of what is loosely bound.", "°C": [200, 300, 400], "forward": {"rev-vdW-DF2_zero_point_change_to_the_top_eV": 0.02, "rev-vdW-DF2_prefactor_over_the_top_at_300_°C_per_s": "3.1e+13", "log10_rate_constant_per_s": {"rev-vdW-DF2": [7.6, 8.7, 9.4], "r²SCAN+rVV10": [8.0, 9.0, 9.7], "optB88-vdW": [8.5, 9.4, 10.0], "RPBE": [10.3, 10.9, 11.3], "range": [2.7, 2.2, 1.9], "range_without_RPBE": [0.9, 0.7, 0.6]}}, "backward": {"rev-vdW-DF2_zero_point_change_to_the_top_eV": -0.02, "rev-vdW-DF2_prefactor_over_the_top_at_300_°C_per_s": "9.5e+12", "log10_rate_constant_per_s": {"rev-vdW-DF2": [-4.2, -1.2, 1.0], "r²SCAN+rVV10": [-4.9, -1.7, 0.5], "optB88-vdW": [-2.9, -0.1, 1.9], "RPBE": [-3.3, -0.4, 1.6], "range": [2.0, 1.6, 1.4], "range_without_RPBE": [2.0, 1.6, 1.4]}}}, "in_rev-vdW-DF2": {"apart": {"Ti(cyclo[CCHCHCHCHCH])(C6H6)*": "Ti to 2 Si and 1 Ti; C to 1 Si and 1 Ti", "Ti(C6H6)*": "Ti to 4 Si and 2 Ti", "cyclo[CCHCHCHCHCH]*": "C to 1 Si"}, "along_the_path": {"before": {"eV_against_the_top_on_the_structures_mesh": -0.2, "parting_Ti1–C14_Å": 2.38, "bonded": "Ti to 4 Si and 2 Ti; C to 1 Si"}, "top": {"eV_against_the_top_on_the_structures_mesh": 0.0, "parting_Ti1–C14_Å": 2.67, "bonded": "Ti to 4 Si and 2 Ti; C to 1 Si"}, "after": {"eV_against_the_top_on_the_structures_mesh": -0.75, "parting_Ti1–C14_Å": 3.73, "bonded": "Ti to 4 Si and 2 Ti; C to 1 Si"}}, "at_the_top": {"bonds_to_the_slab_Å": {"Ti1–Si(s)": [2.55, 2.67, 2.79, 2.81], "Ti1–Ti(s)": [2.85, 2.98], "C14–Si(s)": [1.93]}, "own_bonds_Å": {"C2–C4": 1.4, "Ti1–C6": 2.63, "C4–C6": 1.41, "Ti1–C8": 2.54, "C6–C8": 1.41, "C8–C10": 1.41, "C2–C12": 1.4, "C10–C12": 1.4, "C14–C15": 1.41, "C15–C17": 1.39, "C17–C19": 1.4, "C19–C21": 1.39, "C14–C23": 1.41, "C21–C23": 1.4}, "bader_charge_e": 0.36, "bader_charges_e": {"Ti1": 1.12, "C2": -0.02, "C4": -0.04, "C6": -0.12, "C8": -0.12, "C10": -0.07, "C12": -0.02, "C14": -0.73, "C15": -0.03, "C17": -0.02, "C19": -0.02, "C21": -0.02, "C23": -0.05}, "work_function_eV": {"clean": 4.95, "with_it": 3.92}, "d_band_centre_of_the_bonded_atoms_when_clean_eV": 1.02, "largest_move_of_a_slab_atom_Å": 0.14, "wavenumbers_cm-1": "89i 40 56 63 70 86 110 119 127 145 160 172 199 206 228 376 396 401 418 592 596 608 639 673 683 706 715 828 847 858 901 947 954 958 974 979 980 983 1001 1004 1024 1029 1034 1069 1143 1151 1156 1159 1174 1284 1325 1333 1339 1410 1450 1452 1457 1537 1549 1552 1555 3031 3037 3074 3082 3084 3088 3097 3097 3101 3105 3143", "structure_Å": "Ti1 0.00 0.00 0.85; C2 -2.59 0.86 2.70; H3 -3.60 1.16 2.42; C4 -2.26 -0.49 2.79; H5 -3.01 -1.25 2.61; C6 -0.95 -0.88 3.14; H7 -0.71 -1.94 3.27; C8 0.02 0.11 3.39; H9 1.01 -0.18 3.76; C10 -0.30 1.46 3.22; H11 0.46 2.22 3.38; C12 -1.61 1.84 2.89; H13 -1.85 2.89 2.75; C14 2.57 0.00 1.60; C15 2.90 1.08 2.44; H16 2.80 2.11 2.07; C17 3.37 0.88 3.73; H18 3.63 1.73 4.36; C19 3.51 -0.43 4.23; H20 3.89 -0.59 5.24; C21 3.17 -1.51 3.42; H22 3.29 -2.54 3.79; C23 2.71 -1.30 2.12; H24 2.48 -2.17 1.49; Si(s) 0.39 0.48 -1.87; Ti(s) 0.99 -2.02 -1.10; Ti(s) -2.07 -0.09 -1.10; Si(s) 2.40 0.25 -0.31; Si(s) -0.70 2.15 -0.32; Si(s) -1.33 -2.35 0.06"}}, "notes": ["Whatever has over nine atoms other than H is in a wider cell than the rest. Each energy is taken against its own cell's clean slab."], "run_times": ["a search for a fragment's poses with the learned potential PET-MAD (150 atoms): 1,229 s on 16 vCPUs (AMD EPYC).", "a search for a step's saddles with the learned potential PET-MAD (150 atoms): 2,785 s on 16 vCPUs (Intel Xeon).", "rev-vdW-DF2 search for a saddle and its ends in our DFT code, with the learned potential PET-MAD choosing the steps, 2 runs (150 atoms): 1,108 to 1,895 s each on 16 vCPUs (AMD EPYC).", "rev-vdW-DF2 relaxation of a slab in our DFT code (126 atoms): 64 s on 16 vCPUs (AMD EPYC).", "rev-vdW-DF2 single point on a slab in our DFT code, with a search for lower electronic states, 3 runs (126 to 150 atoms): 142 to 367 s each on 16 vCPUs (AMD EPYC, Intel Xeon).", "r²SCAN+rVV10 single point on a slab in our DFT code, with a search for lower electronic states, 2 runs (126 to 150 atoms): 145 to 318 s each on 16 vCPUs (AMD EPYC, Intel Xeon).", "optB88-vdW single point on a slab in our DFT code, with a search for lower electronic states, 2 runs (126 to 150 atoms): 117 to 140 s each on 16 vCPUs (Intel Xeon).", "RPBE single point on a slab in our DFT code, with a search for lower electronic states, 2 runs (126 to 150 atoms): 38 to 65 s each on 16 vCPUs (AMD EPYC).", "searches for saddles and their ends with a learned potential, and not DFT (150 atoms): 41 s on one shared H100.", "rev-vdW-DF2 force constants of an adsorbate by finite differences in our DFT code, 4 runs (150 atoms): 2,098 to 3,442 s each on 16 vCPUs (Intel Xeon)."]}